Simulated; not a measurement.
{"formula": "La2MgRhO6", "space_group": "P2_1/c", "property": "lattice thermal conductivity", "of": {"temperature_K": 300}, "method": {"name": "the phonons' Boltzmann equation with three-phonon, four-phonon and isotope scattering but none by electrons or spins, and wave-like tunnelling between branches, on forces from r²SCAN", "program": "The DFT code, phono3py 4.13 and FourPhonon 1.3, with our own scripts for the force constants", "known_error": "Our test against measurement left out runs that failed such a check."}, "notes": ["The supercells' electrons are smeared by 0.2 eV, which weakens any anomaly that comes from the Fermi surface.", "Wavevectors q are in the reciprocal axes of the conventional cell.", "The remaining notes are on the crystal's structure and ground state.", "r²SCAN can choose the wrong magnetic order, or give one to a crystal that really has none."], "caution": "Some of these results are doubtful; see the notes after them.", "values": {"conductivity_W_per_m_K": null}, "structure": {"cell": {"a": 5.583, "b": 5.622, "c": 9.594, "beta": 125.21}, "sites": [["La", "4e", 0.2393, 0.0389, 0.7487], ["Mg", "2a", 0, 0, 0], ["Rh", "2d", 0.5, 0, 0.5], ["O", "4e", 0.1672, 0.2113, 0.4549], ["O", "4e", 0.2532, 0.7176, 0.459], ["O", "4e", 0.3319, 0.0162, 0.2538]], "relaxed_in": "r²SCAN", "starting_structure": "a measured one from the Crystallography Open Database"}, "ground_state": {"method": "r²SCAN", "program": "dft", "energy_above_hull_meV_per_atom": 0, "magnetic_order": "ferromagnetic", "kind_of_order_is_decided_in_this_method": false}, "notes_on_the_results": {"notes": ["The conductivity isn't settled, since the fitted force constants miss the cubic forces by 25.7%, where the limit is 25%. That is a failure of the fit, which in a magnet or a metal can come of the electrons changing their state as the atoms move.", "The solution itself came to 4.35 W/(m K), as a mean over directions. That and the figures below may be far off, and count as no values. The force constants were fitted to the forces in 70 randomly displaced supercells, without the long-range forces of Born charges, which need a gap.", "By direction, the solution came to 4.62 W/(m K) along a, 3.76 along b and 4.46 along c, and its principal values are 3.76, 4.43 and 4.87. The lowest lies along b.", "The forces are those of the ferromagnetic state that was calculated, at 0 K. Heat that the spins carry is left out, and so is their scattering of phonons. That scattering would lower the lattice's part, above all where the spins are disordered. In r²SCAN the crystal has no gap, or one of under 0.1 eV. Heat that electrons carry, which is most of a good metal's, is left out, and so is their scattering of phonons. In our test, InAs, InSb and black phosphorus, whose calculated gaps are under 0.1 eV, came within 13% of their measured conductivities. Cu, TiC and θ-TaN came within 15% of the lattice's part in published calculations that have that scattering, but W was 4 times as high. Al was about 2 to 3.5 times as high as published even without it. TiN, HfN, TaC and NbC, which were checked for their high values, were 4 to 9 times as high as published lattice parts.", "The heat capacity is 2.72 MJ/(m³ K). In displacements as large as classical thermal motion's, the cubic forces are 15% of the harmonic ones. The strongest bonds set that figure, which says little of a loosely held atom. Over all the modes, most of which carry little heat, the phonons' widths are on average 2.3% of their frequencies. Four-phonon collisions make 5% of the scattering of those that carry the heat.", "Half of the heat is carried by phonons below 53 cm⁻¹, and nine tenths below 164, in a spectrum that reaches 674. Half is carried by free paths of over 48 nm, in modes that hold 0.44% of the heat capacity. Half is carried by phonons that are faster than 2.9 km/s, and half by those that live longer than 16 ps. These medians follow whichever modes still carry the heat, so more scattering can raise them.", "By frequency, in steps of 50 cm⁻¹ from zero, the shares of the heat are 45, 41, 4, 3, 1, 1 and 2%, with 4% above 350. By branch, counted from the lowest at each wavevector, the first 6 carry 23, 30, 27, 2, 3 and 1%, and the other 54 together 14%.", "These are the 8 modes with the largest shares of the heat on this mesh of 405 wavevectors, each with its number of equivalent wavevectors, its frequency, speed and lifetime, and their joint share: branch 3 at q = (1/9, 0, 0), ×2, 49 cm⁻¹, 5.6 km/s, 36 ps, 4.5%; branch 3 at q = (1/9, 0, −1/5), ×2, 46 cm⁻¹, 5.7 km/s, 32 ps, 4.0%; branch 3 at q = (1/9, 1/9, 0), ×4, 60 cm⁻¹, 5.0 km/s, 18 ps, 3.0%; branch 3 at q = (1/9, 1/9, −1/5), ×4, 58 cm⁻¹, 5.2 km/s, 18 ps, 3.0%; branch 3 at q = (0, 0, 1/5), ×2, 52 cm⁻¹, 5.7 km/s, 20 ps, 2.7%; branch 3 at q = (0, 1/9, 0), ×2, 36 cm⁻¹, 5.0 km/s, 29 ps, 2.5%; branch 3 at q = (0, 1/9, 1/5), ×4, 62 cm⁻¹, 5.0 km/s, 15 ps, 2.4%; branch 2 at q = (0, 0, 1/5), ×2, 28 cm⁻¹, 3.2 km/s, 55 ps, 2.3%. The modes nearest Γ also stand for the longer waves that the mesh misses, so their shares, and those of the lowest frequencies, depend on the mesh.", "It would be 4% higher without four-phonon scattering, the same with one isotope of each element, and the same by relaxation times, which treat every collision as resisting the flow. Tunnelling between modes gives 8% of it, or 0.36 W/(m K), which is left out of the shares of the heat above. Our own correction for the longest sound waves, which phono3py's mesh samples poorly, gives 17% of the conductivity. In grains of 100 nm, whose walls scatter every phonon, it is 2.86 W/(m K), or 66% as much. Of the heat in those grains, tunnelling aside, half is carried below 62 cm⁻¹ and nine tenths below 257, and the lowest three branches carry 70%. With the bulk crystal's tunnelling, the conductivity within such a grain is 2.94 W/(m K) along a, 2.62 along b and 2.93 along c. Tunnelling isn't calculated again for the mean values without four-phonon scattering, with one isotope of each element and in grains, but is held at 0.36 W/(m K).", "By the fitted force constants, the lowest optical mode at Γ is 80 cm⁻¹, with 90% of its kinetic energy on La; and the lowest mode of the waves that double the cell, at q = (0, 0, 1/2), is 63 cm⁻¹, with 71% of its kinetic energy on La, 14% on O and 12% on Rh.", "A separate calculation of its harmonic spectrum, by frozen waves, found no imaginary mode at its own wavevectors.", "The remaining notes are on the crystal's structure and ground state.", "The magnetic order is undecided, since the lowest states are too close to rank with confidence.", "The gap depends on the order: in r²SCAN and on the same k-points, another state, with opposed spins and no net moment, has a gap of 0.28 eV.", "Without a U, the gap in r²SCAN of a compound with moments on an open d shell can be several times too narrow.", "The ground state leaves out spin–orbit coupling, which is strong on Rh, and can change or remove the moments, and with them the order and any gap."]}, "run_times": {"this_property": ["Drawing of randomly displaced supercells: 2 s on 4 vCPUs (AMD EPYC).", "r²SCAN single point, 74 runs (spin-polarised): from 65 s (60 atoms, 3×3×3 k-mesh) to 5.0 min (100 atoms, 36 k-points) on 16 vCPUs (AMD EPYC), summing to 3.3 h.", "phono3py and FourPhonon, phonon Boltzmann transport with three-phonon scattering and randomly sampled four-phonon processes, after a fit of force constants to given forces (20 atoms, 405 three-phonon q-points): 5.3 min on 16 vCPUs (Intel Xeon).", "Together these used 53 vCPU-hours."]}}